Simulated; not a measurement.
{"material": "SrCu2Ga", "structure_type": "space group R-3m", "space_group": "R-3m (166)", "method": "Plane-wave PAW DFT, on a perfect, fully ordered crystal. r²SCAN, PBEsol and RPBE each relaxed it at 0 K within its space group, and searched its primitive cell for a lower electronic or magnetic state. Each keeps its own lattice. The main method is r²SCAN, whose lattice and moments any further method takes, with no such search. Spin–orbit coupling is left out unless it's named. The linearised Boltzmann equation was solved with harmonic phonons and their couplings from density-functional perturbation theory. It leaves out thermal expansion, anharmonicity, defects, and scattering by other electrons or by spins. A mean resistivity is that of the mean conductivity. A mean free path is the Fermi surface's ρλ over the resistivity, unless it's weighted by the current.", "lab_check": "This method missed its lab check. At room temperature the main method differed from the measured phonon-limited resistivities of 10 compounds by a factor of 1.6 on average (7 too low). Studies of one compound can differ by 70%. It differed from 16 less certain values, most of which include defects' resistance, by a factor of 1.9 on average (15 too low).", "conventional_cell_by_method": {"r²SCAN": {"a_A": 4.2373, "c_A": 15.9961}, "PBEsol": {"a_A": 4.2143, "c_A": 15.8066}, "RPBE": {"a_A": 4.3442, "c_A": 16.3165}}, "primitive_cell_in_r²SCAN": {"vectors_A": [[2.1187, 1.2232, 5.332], [-2.1187, 1.2232, 5.332], [0.0, -2.4464, 5.332]], "fractional_sites": [["Sr", 0.0, 0.0, 0.0], ["Cu", 0.1881, 0.1881, 0.1881], ["Cu", 0.8119, 0.8119, 0.8119], ["Ga", 0.5, 0.5, 0.5]]}, "by_method": {"r²SCAN": {"resistivity_uohm_cm": {"295 K": {"along a": 9.89, "along c": 96.6, "mean": 14.1}, "373 K": {"along a": 12.5, "along c": 120.0, "mean": 17.8}, "673 K": {"along a": 21.9, "along c": 202.0, "mean": 31.1}}, "at_295_K": {"mean_free_path_nm": {"along a": 9.05, "along c": 4.98}, "current_weighted_mean_free_path_nm": {"along a": 9.68, "along c": 7.11}}, "on_the_0_K_Fermi_surface": {"electron_phonon_coupling": 0.45, "transport_coupling": {"along a": 0.475, "along c": 0.565}, "log_mean_phonon_meV": 10.0, "squared_plasma_energy_eV2": {"along a": 48.1, "along c": 5.6}}}, "PBEsol": {"resistivity_uohm_cm": {"295 K": {"along a": 9.59, "along c": 63.6, "mean": 13.4}, "373 K": {"along a": 12.2, "along c": 80.6, "mean": 17.1}, "673 K": {"along a": 22.0, "along c": 141.0, "mean": 30.6}}, "at_295_K": {"mean_free_path_nm": {"along a": 9.46, "along c": 5.38}, "current_weighted_mean_free_path_nm": {"along a": 10.1, "along c": 7.04}}, "on_the_0_K_Fermi_surface": {"electron_phonon_coupling": 0.422, "transport_coupling": {"along a": 0.41, "along c": 0.505}, "log_mean_phonon_meV": 9.84, "squared_plasma_energy_eV2": {"along a": 46.4, "along c": 8.78}}}, "RPBE": {"resistivity_uohm_cm": {"295 K": {"along a": 11.7, "along c": 77.0, "mean": 16.3}, "373 K": {"along a": 14.6, "along c": 96.2, "mean": 20.4}, "673 K": {"along a": 25.6, "along c": 165.0, "mean": 35.6}}, "at_295_K": {"mean_free_path_nm": {"along a": 7.75, "along c": 4.44}, "current_weighted_mean_free_path_nm": {"along a": 8.3, "along c": 6.01}}, "on_the_0_K_Fermi_surface": {"electron_phonon_coupling": 0.52, "transport_coupling": {"along a": 0.55, "along c": 0.623}, "log_mean_phonon_meV": 8.7, "squared_plasma_energy_eV2": {"along a": 44.9, "along c": 8.28}}}, "r²SCAN with spin–orbit coupling": {"resistivity_uohm_cm": {"295 K": {"along a": 9.91, "along c": 96.6, "mean": 14.1}, "373 K": {"along a": 12.5, "along c": 120.0, "mean": 17.8}, "673 K": {"along a": 21.9, "along c": 202.0, "mean": 31.2}}, "at_295_K": {"mean_free_path_nm": {"along a": 9.04, "along c": 4.98}, "current_weighted_mean_free_path_nm": {"along a": 9.67, "along c": 7.1}}, "on_the_0_K_Fermi_surface": {"electron_phonon_coupling": 0.445, "transport_coupling": {"along a": 0.466, "along c": 0.555}, "log_mean_phonon_meV": 10.0, "squared_plasma_energy_eV2": {"along a": 48.0, "along c": 5.58}}}}, "mean_resistivity_at_295_K": {"range_across_methods_as_percent_of_their_mean": 20.0, "over_copper's_in_the_same_functional": {"r²SCAN": 8.51, "PBEsol": 8.25, "RPBE": 8.72, "r²SCAN with spin–orbit coupling": 8.53}}, "convergence_in_r²SCAN_at_295_K": {"meshes": {"electrons": [16, 16, 16], "phonons": [4, 4, 4], "scattering": [16, 16, 16]}, "compared_with": {"electrons": [24, 24, 24], "phonons": [6, 6, 6], "scattering": [24, 24, 24]}, "largest_change_of_the_resistivity_along_an_axis_percent": -0.4}, "run_times": ["r²SCAN relaxation of the crystal, with a search for lower electronic states, in the DFT code (4 atoms): 70 s on 32 vCPUs (AMD EPYC).", "PBEsol relaxation of the crystal, with a search for lower electronic states, in the DFT code (4 atoms): 45 s on 32 vCPUs (AMD EPYC).", "RPBE relaxation of the crystal, with a search for lower electronic states, in the DFT code (4 atoms): 134 s on 32 vCPUs (AMD EPYC).", "r²SCAN phonons and phonon-limited resistivity, in the DFT code, 3 runs (4 atoms): 86 to 386 s each on one H100.", "PBEsol phonons and phonon-limited resistivity, in the DFT code, 2 runs (4 atoms): 67 to 132 s each on one H100.", "RPBE phonons and phonon-limited resistivity, in the DFT code, 2 runs (4 atoms): 79 to 86 s each on one H100.", "r²SCAN with spin–orbit coupling phonons and phonon-limited resistivity, in the DFT code, 2 runs (4 atoms): 278 to 297 s each on one H100."]}